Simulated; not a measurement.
{"formula": "SrCO3", "space_group": "C2/m", "property": "effective masses", "method": {"name": "r²SCAN without spin–orbit coupling or phonons, as the bare bands' conductivity masses, averaged over each edge's carriers at 300 K", "program": "The DFT code and BoltzTraP2 26.3.1", "known_error": "In our tests against HSE06 with spin–orbit coupling, r²SCAN's mean masses were 8% off for the electrons of 12 semiconductors and 13% off for the holes of nine, which were mostly too light."}, "notes": ["A carrier's mass is the harmonic mean over directions.", "The distance to the next band is the least at one k-point, among the states within 0.1 eV of the edge.", "Coordinates of k are in the reciprocal axes of the conventional cell.", "The remaining notes are on the crystal's structure and ground state.", "The gap in r²SCAN is typically 20 to 30% too narrow, by our tests."], "structure": {"cell": {"a": 6.947, "b": 5.112, "c": 8.234, "beta": 112.91}, "sites": [["Sr", "2a", 0, 0, 0], ["Sr", "2c", 0, 0, 0.5], ["C", "4i", 0.4582, 0, 0.2685], ["O", "4i", 0.3771, 0, 0.591], ["O", "8j", 0.1289, 0.282, 0.802]], "relaxed_in": "r²SCAN", "starting_structure": "a calculated one from the Materials Project"}, "values": {"electron_mass_mₑ": 0.73, "electron_masses_by_direction_mₑ": {"along b": 0.61, "at 5° from the normal to the ab plane": 0.66, "at 5° from a": 1.0}, "electron_density_of_states_mass_mₑ": 0.72, "effective_density_of_conduction_states_at_300_K_per_cm3": 1.5e+19, "conduction_bottom_at": "Γ", "distance_to_the_next_conduction_band_eV": 0.92, "hole_mass_mₑ": 2.8, "hole_masses_by_direction_mₑ": {"along b": 1.8, "along [101]": 2.0, "at 12° from [10−1]": 26}, "hole_density_of_states_mass_mₑ": 5.3, "effective_density_of_valence_states_at_300_K_per_cm3": 3.1e+20, "valence_top_at": "zone-boundary point k = (1, 0, 0)", "distance_to_the_next_valence_band_eV": 0.22}, "ground_state": {"method": "r²SCAN", "program": "dft", "energy_above_hull_meV_per_atom": 46, "magnetic_order": "none"}, "notes_on_the_results": {"notes": ["The remaining notes are on the crystal's structure and ground state.", "The crystal lies 46 meV per atom above another structure of this formula, a measured one (COD 9008198) in space group Pnma."]}, "run_times": {"this_property": ["r²SCAN single point with band energies (10 atoms, 72 k-points, bands at 117 k-points): 8 s on 4 vCPUs (Intel Xeon).", "r²SCAN single point with band energies, 4 runs (10 atoms, 72 k-points): from 5 s to 13 s (both of those: bands at 320 k-points) on 16 vCPUs (Intel Xeon), summing to 35 s.", "BoltzTraP2, band interpolation and Boltzmann transport (10 atoms, 3 bands, 631 irreducible k-points): 8 s on 4 vCPUs (AMD EPYC).", "Together these used 10 vCPU-minutes."]}}